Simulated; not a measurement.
{"formula": "K3Y3NpSe8", "space_group": "R-3m", "property": "relaxed structure and formation energy", "method": {"name": "r²SCAN+rVV10", "program": "dft", "known_error": "On compounds of Pa to Cm in our tests, with or without rVV10, it missed over 50 measured formation enthalpies by 0.07 to 0.08 eV per atom and 147 volumes by 2.2% on average."}, "notes": ["A learned potential took the relaxation's first steps, and DFT finished it. No distortion of lower symmetry was looked for, except any that an order of spins or orbitals brings, so the crystal may be unstable against one.", "The values with spin–orbit coupling rest on a further run, with no atom moved and the spins started along c. All the others leave it out. With Pa to Cm we haven't tested the coupling's effect on the formation energy against measurement, and it can differ much between functionals and between programs.", "The hull is built from a list of measured and predicted phases of these elements, in the same method. Most of those were relaxed by a learned potential and then loosely by DFT, which in a few left the potential's cell as it was.", "In our tests the cohesive energies of 22 transition metals missed by 0.4 eV per atom on average, and a compound carries its elements' errors in proportion.", "In our tests the cohesive energies of Th to Cm missed by up to 1 eV per atom.", "A label such as Se1 counts that element's sites, in the structure's order.", "The formation energy is relative to bcc K, hcp Y (ferromagnetic in r²SCAN+rVV10, unlike the real metal; the moments lower that metal by about 40 meV per Y atom), α-Np and trigonal Se.", "Our list of phases has no other structure of this formula, so none was compared.", "A partly filled 5f shell has several states in r²SCAN, and a calculation can end in one that is up to 0.1 eV per atom above the lowest, with another gap and another ranking of the magnetic orders.", "The moments on neptunium are the spins alone, without the orbital moment, which opposes the spin and is usually as large or larger. The real moments on neptunium, and their order, may be quite different, or they may vanish.", "Neptunium has no stable isotope, so this crystal is radioactive.", "With spin–orbit coupling a gap in r²SCAN+rVV10 is usually too narrow, so it needn't be nearer the real one than the gap without.", "r²SCAN+rVV10 can choose the wrong magnetic order, or give one to a crystal that really has none."], "caution": "Some of these results are doubtful; see the notes after them.", "structure": {"cell": {"a": 8.305, "c": 22.913}, "sites": [["K", "9d", 0.5, 0, 0.5], ["Y", "9e", 0.5, 0, 0], ["Np", "3a", 0, 0, 0], ["Se", "6c", 0, 0, 0.2643], ["Se", "18h", 0.1652, 0.8348, 0.0681]], "relaxed_in": "r²SCAN+rVV10", "before_relaxation": {"source": "a calculated one from the Alexandria database", "space_group": "R-3m", "cell": {"a": 8.371, "c": 23.407}, "sites": [["K", "9d", 0.5, 0, 0.5], ["Y", "9e", 0.5, 0, 0], ["Np", "3a", 0, 0, 0], ["Se", "6c", 0, 0, 0.2651], ["Se", "18h", 0.1647, 0.8353, 0.0668]]}}, "values": {"formation_energy_eV_per_atom": -1.96, "energy_above_hull_meV_per_atom": 17, "cohesive_energy_eV_per_atom": 4.78, "band_gap_eV": 1.46, "gap_is_direct": false, "least_direct_gap_eV": 1.57, "density_g_per_cm3": 4.56, "volume_Å3_per_atom": 30.41, "magnetic_order": "antiferromagnetic", "kind_of_order_is_decided_in_this_method": true, "net_moment_μB_per_formula_unit": 0.0, "formation_energy_with_spin_orbit_eV_per_atom": -1.957, "band_gap_with_spin_orbit_eV": 1.26, "dimensions_of_bonding": 3, "is_polar": false, "nearest_neighbours_Å": {"Np–Se": 2.84, "Y–Se": 2.87, "K–Se": 3.28}, "neighbours": {"K": "6 Se (2 at 3.28 and 4 at 3.29 Å) [KSe₆ octahedron, angles 78 to 102°]", "Y": "6 Se at 2.87 Å [YSe₆ octahedron, angles 86 to 94°]", "Np": "6 Se at 2.84 Å [NpSe₆ octahedron]", "Se1": "3 Y at 2.87 Å and 3 K at 3.28 Å", "Se2": "1 Np at 2.84 Å, 2 Y at 2.87 Å and 2 K at 3.29 Å"}, "lowest_mixture_of_other_formulas": [{"formula": "KYSe2", "space_group": "R-3m", "share_of_atoms": 0.8, "formation_energy_eV_per_atom": -2.06, "structure_is_by_analogy": true}, {"formula": "NpSe2", "space_group": "Pbcm", "share_of_atoms": 0.2, "formation_energy_eV_per_atom": -1.643, "structure_is_by_analogy": true}], "energy_above_that_mixture_meV_per_atom": 17}, "notes_on_the_results": {"notes": ["Through its 6 Se, Y shares edges with 4 Y and 2 Np. Through its 6 Se, Np shares edges with 6 Y. That count leaves out K.", "The relaxed crystal is itself among the listed phases, one from Alexandria.", "Its gap is called direct or indirect in the zone of the magnetic cell, which is twice as large as the crystal's primitive cell and folds its bands. r²SCAN puts the filled 5f levels of neptunium too high and the empty ones too low, so the real gap may be much wider than r²SCAN's.", "Its band edges weren't searched for again with spin–orbit coupling, so its gap with that may be too wide."]}, "run_times": {"relaxation_and_ground_state": ["The learned potential PET-OMat, first guess at the structure, which DFT may not use (15 atoms): 16 s on 4 vCPUs (Intel Xeon).", "r²SCAN+rVV10 single point, 2 runs (15 atoms, spin-polarised): 68 s (3×3×3 k-mesh, light settings) and 82 s (25 k-points) on 4 vCPUs (Intel Xeon).", "r²SCAN+rVV10 single point, 11 runs (spin-polarised): from 25 s (30 atoms, 49 k-points, light settings) to 4.2 min (30 atoms, 48 k-points) on 16 vCPUs, summing to 16 min.", "r²SCAN+rVV10 relaxation, 3 runs (spin-polarised): from 1.8 min (15 atoms, 24 k-points, 6 steps) to 5.0 min (30 atoms, 12 k-points, 4 steps) on 16 vCPUs, summing to 9.2 min.", "r²SCAN+rVV10 single point with band energies, 3 runs (30 atoms, spin-polarised): from 2.4 min (8 k-points, bands at 15 k-points) to 4.9 min (48 k-points, bands at 50 k-points) on 16 vCPUs (Intel Xeon), summing to 12 min.", "r²SCAN+rVV10+SOC single point with band energies (30 atoms, 8 k-points, bands at 15 k-points): 9.2 min on 16 vCPUs (AMD EPYC).", "Together these used 13 vCPU-hours."]}}